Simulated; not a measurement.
{"formula": "Ca2SnSe4", "space_group": "Pbam", "property": "spin–orbit splittings at the band edges", "method": {"name": "r²SCAN with spin–orbit coupling", "program": "dft", "known_error": "In our tests on 11 semiconductors with no atom heavier than tellurium, r²SCAN's split-off energies were typically 5% under the measured ones (in Carrier and Wei, arXiv:cond-mat/0403409), while its gaps are usually too narrow, and its spin splittings have had only one test against measurement (Sakano et al., arXiv:1205.3005)."}, "notes": ["The bands, and so the gap, were made self-consistent with spin–orbit coupling, with no atom moved.", "The crystal has an inversion, which with time reversal keeps every level twofold, so no band's spins are split.", "Coordinates of k are in the reciprocal axes of the conventional cell."], "caution": "The crystal's structure or ground state is in some doubt; see the notes after the results.", "structure": {"cell": {"a": 7.417, "b": 11.839, "c": 4.124}, "sites": [["Ca", "4g", 0.0972, 0.3149, 0], ["Sn", "2b", 0, 0, 0.5], ["Se", "4g", 0.2383, 0.0517, 0], ["Se", "4h", 0.1245, 0.7928, 0.5]], "relaxed_in": "r²SCAN+rVV10", "starting_structure": "a calculated one from the Alexandria database"}, "values": {"r²SCAN_gap_without_the_coupling_eV": 0.42, "r²SCAN_gap_with_the_coupling_eV": 0.37, "valence_top_at": "Γ", "conduction_bottom_at": "zone-boundary point k = (0, 0, 0.5)", "valence_spin_splitting_meV": 0, "valence_spin_splitting_coefficient_α_eV_Å": 0, "conduction_spin_splitting_meV": 0, "conduction_spin_splitting_coefficient_α_eV_Å": 0}, "ground_state": {"method": "r²SCAN+rVV10", "program": "dft", "energy_above_hull_meV_per_atom": 49, "magnetic_order": "none"}, "notes_on_the_results": {"notes": ["Without the coupling, neither edge is a threefold level that lies clear of the other bands, so no split-off energy is given.", "The remaining notes are on the crystal's structure and ground state.", "Another structure of this formula, one built by analogy with a form of Ca₂SiSe₄, in space group Pnma, lies 12 meV per atom below the crystal.", "In r²SCAN+rVV10, a gap as narrow as this crystal's is often half the real one, or less."]}, "run_times": {"this_property": ["r²SCAN single point, 2 runs (14 atoms): 15 s (30 k-points) and 38 s (120 k-points) on 4 vCPUs (Intel Xeon).", "r²SCAN single point with band energies (14 atoms, 60 k-points, bands at 89 k-points): 25 s on 16 vCPUs (Intel Xeon).", "r²SCAN single point with band energies, 2 runs (14 atoms, 60 k-points): 29 s (bands at 6 k-points) and 44 s (bands at 26 k-points) on 4 vCPUs (Intel Xeon).", "r²SCAN+SOC single point with band energies (14 atoms, 48 k-points, with a search for the band edges over many further k-points): 41 s on 16 vCPUs (Intel Xeon).", "Together these used 26 vCPU-minutes."]}}